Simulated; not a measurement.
{"formula": "CaTi4(PO4)6", "space_group": "R-3", "property": "Seebeck coefficient against doping and temperature", "of": {"carriers": "electrons"}, "method": {"name": "Boltzmann equation at a constant relaxation time, on r²SCAN's bands with spin–orbit coupling", "program": "The DFT code and BoltzTraP2 26.3.1", "known_error": "In our only tests with gaps over 1 eV in r²SCAN, on three oxides and TiCoSb, whose gaps reach 2.2 eV, it fell short of all 14 measured coefficients, typically by a third."}, "notes": ["BoltzTraP2 interpolated the bands from 18 k-points that symmetry leaves distinct, and misses further points near the edges by about 4 meV.", "Each mass is that of one parabolic band with as many electrons and the same conductivity or Seebeck coefficient.", "The values without an axis are for grains of all orientations side by side.", "While one sign of carrier conducts, the coefficient depends on how the relaxation time changes with energy, and not on its length. The second set of values has scattering in proportion to the density of states, which in doped crystals missed measurements by more, nearly always falling short, and sometimes had the wrong sign.", "Doping only moves the Fermi level in the static crystal's bands, which is crude at 10²¹ per cm³. Phonon drag and polarons are left out, and whether the crystal can be so doped or so heated isn't calculated.", "The remaining notes are on the crystal's structure and ground state.", "In a wide-gap oxide of Ti, V, Nb, Ta, Mo or W, the gap in r²SCAN is typically 0 to 15% below the measured edge of absorption, by our tests."], "caution": "Some of these results are doubtful; see the notes after them.", "values": {"net_doping_per_cm3": [1e+18, 1e+19, 1e+20, 1e+21], "seebeck_coefficient_microvolt_per_K": {"300 K": [-803, -604, -406, -203], "600 K": [-848, -650, -452, -252], "900 K": [-880, -681, -483, -284]}, "seebeck_coefficient_with_scattering_by_density_of_states_microvolt_per_K": {"300 K": [-830, -632, -433, -234], "600 K": [-869, -671, -472, -273], "900 K": [-894, -696, -497, -298]}, "seebeck_coefficient_by_axis_microvolt_per_K": {"a": {"300 K": [-830, -631, -433, -230], "600 K": [-875, -676, -478, -279], "900 K": [-901, -703, -504, -306]}, "c": {"300 K": [-790, -591, -392, -188], "600 K": [-829, -631, -432, -232], "900 K": [-860, -662, -464, -265]}}, "conductivity_over_relaxation_time_1e18_per_ohm_m_s": {"300 K": [0.00082, 0.0082, 0.082, 0.75], "600 K": [0.00052, 0.0052, 0.052, 0.49], "900 K": [0.0004, 0.004, 0.04, 0.39]}, "conductivity_over_relaxation_time_by_axis_1e18_per_ohm_m_s": {"a": {"300 K": [0.00041, 0.0041, 0.041, 0.4], "600 K": [0.00032, 0.0032, 0.032, 0.32], "900 K": [0.00028, 0.0028, 0.028, 0.28]}, "c": {"300 K": [0.0016, 0.016, 0.16, 1.5], "600 K": [0.00091, 0.0091, 0.09, 0.84], "900 K": [0.00065, 0.0064, 0.064, 0.61]}}, "fermi_level_above_the_conduction_band_bottom_eV": {"300 K": [-0.21, -0.15, -0.09, -0.03], "600 K": [-0.45, -0.33, -0.21, -0.09], "900 K": [-0.7, -0.52, -0.34, -0.16]}, "conductivity_mass_in_electron_masses": {"300 K": [34, 34, 35, 37], "600 K": [54, 54, 55, 57], "900 K": [70, 70, 70, 72]}, "seebeck_mass_in_electron_masses": {"300 K": [11, 11, 11, 9.9], "600 K": [7.8, 7.8, 7.8, 7.5], "900 K": [6.6, 6.6, 6.6, 6.4]}, "highest_power_factor_over_relaxation_time_1e10_W_per_m_K2_s": {"300 K": 3.1, "600 K": 3.1, "900 K": 3.1}, "doping_at_that_power_factor_per_cm3": {"300 K": 1e+21, "600 K": 1e+21, "900 K": 1e+21}, "seebeck_coefficient_at_that_power_factor_microvolt_per_K": {"300 K": -203, "600 K": -252, "900 K": -284}, "gap_of_these_bands_eV": 3.34}, "structure": {"cell": {"a": 8.402, "c": 22.045}, "sites": [["Ca", "3a", 0, 0, 0], ["Ti", "6c", 0, 0, 0.1479], ["Ti", "6c", 0, 0, 0.3583], ["P", "18f", 0.0055, 0.2873, 0.7477], ["O", "18f", 0.0015, 0.812, 0.1929], ["O", "18f", -0.0089, 0.8171, 0.9135], ["O", "18f", 0.0666, 0.2134, 0.6949], ["O", "18f", 0.0672, 0.2165, 0.4047]], "relaxed_in": "r²SCAN", "starting_structure": "a calculated one from the Materials Project"}, "ground_state": {"method": "r²SCAN", "program": "dft", "energy_above_hull_meV_per_atom": 0, "magnetic_order": "none"}, "notes_on_the_results": {"notes": ["The electrons are so heavy that they may hop rather than move in bands, which the calculation assumes.", "The bands have a gap of 3.34 eV, against a gap of 3.34 eV without spin–orbit coupling.", "Within 0.3 eV of their bottom, the conduction bands have minima at the zone-boundary point k = (0, 0.5, 1) (one valley), at the zone-boundary point k = (0, 0.5, 1) (one valley, 0.02 eV higher), at Γ (one valley, 0.09 eV higher), at the zone-boundary point k = (0, 0.5, 1) (3 valleys, 0.09 eV higher) and further off at other points. Here k is in the reciprocal axes of the conventional cell. Valleys with a barrier of under 15 meV between them count as one.", "The highest power factor is sought among the dopings of 10¹⁷ to 10²¹ per cm³ that give the coefficient the carriers' own sign, and leave the Fermi level within 0.5 eV of the gap. At 300, 600 and 900 K it is still rising at one of those limits."]}, "run_times": {"this_property": ["r²SCAN+SOC single point with band energies, 2 runs (35 atoms, 25 k-points): 23 s (bands at 18 k-points) and 37 s (bands at 36 k-points) on 16 vCPUs (AMD EPYC).", "BoltzTraP2, band interpolation and Boltzmann transport (35 atoms, 28 bands, 18 irreducible k-points): 6 s on 4 vCPUs (AMD EPYC).", "BoltzTraP2, band interpolation and search for valleys (35 atoms, 28 bands, 18 irreducible k-points): 3 s on 4 vCPUs (AMD EPYC).", "Together these used 17 vCPU-minutes."]}}